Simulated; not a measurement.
{"formula": "AgAsTeO6", "space_group": "P-31c", "property": "point defect", "of": {"defect": "Si on As's site"}, "method": {"name": "DD-RSH-CAM supercell at one k-point, with the atoms held where r²SCAN left them after a search in PBEsol, and corrected for its size", "program": "VASP 6.6.1, with our DFT code for the band gap and the permittivities, and pydefect 0.10.1 for the correction", "known_error": "Four deep acceptors' levels were 0.4 to 1.2 eV deeper than measured."}, "notes": ["Charges from +1 to −1 were calculated, in a supercell of 72 atoms whose images lie 10.0 Å apart. There, at one mean-value k-point, away from Γ, VASP relaxed eight defect structures with PBEsol, and then, with r²SCAN, the best at each charge that the defect held. A relaxation stops, often at its first step in the second functional, once it is predicted to gain under 4 meV more in the first or 8 meV in the second, and that gain is counted. One that runs out of steps may have up to 50 meV left. The size correction (after Kumagai and Oba) uses a static permittivity of 6.1 to 10.9 by axis.", "Only the nearest neighbours are listed, so longer bonds may be left out.", "In our tests on nine oxides of Zn, Cd or main-group metals, DD-RSH-CAM's gap was always wider than the measured one, by 0.7 eV on average. So this gap may be too wide, and levels may lie nearer one edge or both than is given.", "The remaining notes are on the crystal's structure and ground state.", "r²SCAN puts Cu's and Ag's filled d levels too high, so such a compound's gap is typically 0.8 to 1.5 eV too narrow, and can close."], "caution": "Some of these results are doubtful; see the notes after them.", "values": {"host_band_gap_eV": 3.82, "stable_charges": [0, -1], "further_charges_may_be_stable": true, "transition_levels": [{"charges": "0/-1", "above_valence_band_eV": 0.91, "below_conduction_band_eV": 2.91}]}, "structure": {"cell": {"a": 5.023, "c": 10.606}, "sites": [["Ag", "2b", 0, 0, 0], ["As", "2c", "1/3", "2/3", 0.25], ["Te", "2d", "2/3", "1/3", 0.25], ["O", "12i", 0.0135, 0.3848, 0.1504]], "relaxed_in": "r²SCAN", "starting_structure": "a calculated one from the Alexandria database"}, "ground_state": {"method": "r²SCAN", "program": "our DFT code", "energy_above_hull_meV_per_atom": 0, "magnetic_order": "none"}, "notes_on_the_results": {"notes": ["VASP then ran DD-RSH-CAM on two of the defect's structures and on the perfect cell, with the atoms held. Those are the states that were stable in r²SCAN or might become so, and the hybrid hasn't tested any other charge. The valence-band top is the perfect cell's highest level, moved by r²SCAN's step from its k-point to the true top, and the gap of 3.8 eV is DD-RSH-CAM's by our DFT code. These values leave out spin–orbit coupling, which narrows the ground state's gap by 0.05 eV. DD-RSH-CAM's share of exact exchange falls from 100% at short range to 25% at long range, which is the inverse of the crystal's electronic permittivity, and is half way between at 0.3 Å.", "As the Fermi level rises through the gap, the defect's charge goes from 0 to −1. (0/−1) lies 0.91 eV above the valence-band top and 2.91 eV below the conduction-band bottom. No positive state was found to be stable in the gap (but no starting structure put a second hole into the first one's distortion).", "Counting from the valence-band top, the study from r²SCAN's energies, in HSE06's gap of 2.1 eV, has (0/−1) at 0.65 eV. That puts (0/−1) 1.45 eV below HSE06's conduction-band bottom. That study's energy at a charge of 0 isn't plain r²SCAN's, whose self-interaction tends to spread a carrier. The trapped hole's energy is taken from its orbital, as calculated in the same structure without that carrier.", "At a charge of −1, it has 6 O at 1.80 Å, where As had 6 O at 1.85 Å. At a charge of 0, with one unpaired electron and 64% of the atoms' spin on one Ag and two O, it has 6 O at 1.78 to 1.85 Å, where As had 6 O at 1.85 Å.", "At a charge of 0, DD-RSH-CAM leaves a force of 1.4 eV/Å, net of any in the perfect cell, on an atom, so that state might gain up to some tenths of an eV by relaxing. With self-interaction taken out, the study in r²SCAN traps a hole 0.65 eV from the valence-band top, at a charge of 0. Methods can differ by half an eV or more on such a carrier, even on one structure."]}, "run_times": {"this_property": ["Our DFT code, r²SCAN DFPT permittivity and Born charges with their ground state (18 atoms, 108 k-points, further k-points of its own for the field's response): 54 s on 16 vCPUs (AMD EPYC).", "Our DFT code, RPA@r²SCAN dielectric matrix at one q-point with its ground state (18 atoms, 4 k-points, 967 empty bands, 150 eV screening cutoff): 25 s on 16 vCPUs (Intel Xeon).", "Our DFT code, DD-RSH-CAM single point (18 atoms, 75 k-points): 66 s on 16 vCPUs (Intel Xeon).", "Our DFT code, DD-RSH-CAM's screened stand-in single point with band energies (18 atoms, 75 k-points, bands at 3 k-points): 3.5 min on 16 vCPUs (Intel Xeon).", "Our DFT code, r²SCAN single point (18 atoms, 48 k-points): 11 s on 4 vCPUs (Intel Xeon).", "Our DFT code, HSE06 single point with band energies (18 atoms, 75 k-points, bands at 3 k-points): 97 s on 16 vCPUs (Intel Xeon).", "Our DFT code, r²SCAN single point with band energies (18 atoms, 108 k-points, bands at 4 k-points): 17 s on 4 vCPUs (Intel Xeon).", "Our DFT code, r²SCAN DFPT Γ-point phonons, permittivity and Born charges with their ground state (18 atoms, 108 k-points, further k-points of its own for the field's response): 1.8 min on 16 vCPUs (Intel Xeon).", "pydefect, finite-size charge corrections, 12 runs: 2 to 4 s each on 4 vCPUs (AMD EPYC), summing to 33 s.", "Its runs, timed or not, include those on the perfect crystal, and the semilocal search for the defect's structures."]}}